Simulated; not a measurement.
{"formula": "DyTiGe", "space_group": "P4/nmm", "property": "plasma frequency and Fermi velocity", "method": {"name": "r²SCAN", "program": "Our DFT code and BoltzTraP2 26.3.1", "known_error": "In our tests on 28 metals, its plasma frequencies missed the measured ones by 13% in the median and were mostly too high, most of all in the magnets Fe and FeSn, at 1.7 and 2.6 times the measured."}, "notes": ["BoltzTraP2 interpolated the bands from 400 irreducible k-points. The sums over the Fermi surface are at 300 K, without spin–orbit coupling. The plasma frequency is Drude's, unscreened. All electrons are taken to have one mean free path λ, which isn't calculated. Correlations that make electrons heavier are left out.", "These are the figures of the magnetic order that is given, and can change much with that order.", "The remaining notes are on the crystal's structure and ground state.", "Dy is calculated as trivalent, with its 4f electrons held in the core, so their moment and levels are left out. Its PAW file is pslibrary's, regenerated with an added f projector that was set by agreement with VASP.", "r²SCAN can give a metal moments that are too large, or that the real one lacks, and can choose the wrong order."], "caution": "The crystal's structure or ground state is in some doubt; see the notes after the results.", "values": {"plasma_frequency_eV": 2.82, "rms_fermi_velocity_1e5_m_per_s": 4.15, "resistivity_times_mean_free_path_1e-16_ohm_m2": 26.4, "lowest_plasma_frequency_eV": 1.75, "highest_plasma_frequency_eV": 3.23, "resistivity_times_mean_free_path_along_best_axis_1e-16_ohm_m2": 20.5, "resistivity_times_mean_free_path_along_worst_axis_1e-16_ohm_m2": 61.9, "spin_polarisation_of_current_percent": -15}, "structure": {"origin_choice": 2, "cell": {"a": 4.033, "c": 7.716}, "sites": [["Dy", "2c", 0.25, 0.25, 0.348], ["Ti", "2a", 0.75, 0.25, 0], ["Ge", "2c", 0.25, 0.25, 0.7577]], "relaxed_in": "r²SCAN", "starting_structure": "a measured one from the Crystallography Open Database"}, "ground_state": {"method": "r²SCAN", "program": "our DFT code", "energy_above_hull_meV_per_atom": 0, "magnetic_order_without_4f_moments": "ferromagnetic"}, "notes_on_the_results": {"notes": ["The plasma frequency is 3.23 eV in the ab plane and 1.75 along c, with a root mean square of 2.82.", "The resistivity times λ is 20.5 × 10⁻¹⁶ Ω m² in the ab plane and 61.9 along c, with a harmonic mean of 26.4.", "The mean plasma frequency is 1.85 eV for the majority spin and 2.14 eV for the minority spin, which add in squares. In these sums the two spins have 0.13 and 0.24 states per eV and atom, with root-mean-square velocities of 4.57 and 3.90 × 10⁵ m/s. With one relaxation time, the current's spin polarisation is 15%, in favour of the minority spin.", "The remaining notes are on the crystal's structure and ground state.", "Learned potentials relaxed some other structures of this formula and put them higher, and DFT didn't calculate them, so one may still be lower.", "A non-collinear magnetic order, of which none was calculated, is likely to be lower."]}, "run_times": {"this_property": ["Our DFT code, r²SCAN single point with band energies, 5 runs (6 atoms, 720 k-points, spin-polarised): from 14 s (bands at 72 k-points) to 17 s (bands at 320 k-points) on 16 vCPUs (AMD EPYC), summing to 77 s.", "BoltzTraP2, band interpolation and Boltzmann transport, 3 runs (6 atoms, 10 bands): from 5 s (72 irreducible k-points) to 5 s (400 irreducible k-points) on 4 vCPUs (Intel Xeon), summing to 15 s.", "Together these used 22 vCPU-minutes."]}}